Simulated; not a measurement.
{"formula": "CaV(CO3)2", "space_group": "R-3", "property": "electronic permittivity and Born charges", "method": {"name": "HSE06 perturbation theory, with the ions held, on the structure from r²SCAN+U (U = 1 eV on V), in its magnetic order", "program": "dft", "known_error": "In our tests of HSE06 on 15 magnetic insulators, beside four in which it gave no value or didn't finish, the electronic permittivity was typically 6% from the measured one, and no crystal's mean error was much over 10%, except in two compounds of Eu, whose values were 20 and 51% too high."}, "notes": ["The indices and the reflectance, at normal incidence, hold well below the gap and above the vibrations, and the polarisability is by Clausius and Mossotti's relation. A single permittivity is a mean over directions, and the single index and the reflectance follow from the mean electronic permittivity. The principal indices are listed lowest first, and the birefringence is their spread.", "Tensors have x along a and y in the plane of a and b, and a Born tensor is that of the atom at its site's listed position, with a row for each direction of the field.", "The structure's stability wasn't tested in HSE06.", "The remaining notes are on the crystal's structure and ground state.", "In our tests on oxides, the gap in r²SCAN with a U missed measured ones by 0.5 eV on average, and was about as often too wide as too narrow.", "r²SCAN+U can choose the wrong magnetic order, or give one to a crystal that really has none."], "caution": "The crystal's structure or ground state is in some doubt; see the notes after the results.", "values": {"electronic_permittivity": 2.89, "refractive_index": 1.7, "principal_refractive_indices": [1.56, 1.766, 1.766], "birefringence": 0.206, "reflectance_below_the_gap": 0.067, "electronic_polarisability_Å3_per_formula_unit": 10.1, "electronic_permittivity_tensor": [[3.12, 0, 0], [0, 3.12, 0], [0, 0, 2.43]], "born_charges_e": [{"site": "Ca", "mean": 2.51, "tensor": [[2.48, 0.18, 0], [-0.18, 2.48, 0], [0, 0, 2.58]]}, {"site": "V", "mean": 2.11, "tensor": [[2.28, -0.23, 0], [0.23, 2.28, 0], [0, 0, 1.76]]}, {"site": "C", "mean": 2.4, "tensor": [[3.39, 0.14, 0], [-0.14, 3.39, 0], [0, 0, 0.41]]}, {"site": "O", "mean": -1.57, "tensor": [[-1.41, 0.45, 0.22], [0.53, -2.44, 0.1], [0.19, 0.11, -0.86]]}]}, "structure": {"cell": {"a": 4.872, "c": 16.019}, "sites": [["Ca", "3a", 0, 0, 0], ["V", "3b", 0, 0, 0.5], ["C", "6c", 0, 0, 0.2438], ["O", "18f", 0.0224, 0.2744, 0.2447]], "relaxed_in": "r²SCAN+U (U = 1 eV on V)", "starting_structure": "a calculated one from the Open Quantum Materials Database"}, "ground_state": {"method": "r²SCAN+U", "program": "dft", "energy_above_hull_meV_per_atom": 15, "magnetic_order": "ferromagnetic", "kind_of_order_is_decided_in_this_method": false}, "notes_on_the_results": {"notes": ["The remaining notes are on the crystal's structure and ground state.", "The magnetic order is undecided, since the lowest states are too close to rank with confidence.", "The gap depends on the order: in r²SCAN+U and on the same k-points, another state, with opposed spins and no net moment, has a gap that is 0.08 eV wider."]}, "run_times": {"this_property": ["HSE06 single point (10 atoms, 50 k-points, spin-polarised): 9 s on 16 vCPUs (Intel Xeon).", "HSE06 DFPT permittivity and Born charges with their ground state (10 atoms, 50 k-points, further k-points of its own for the field's response, spin-polarised): 2.3 min on 16 vCPUs (Intel Xeon).", "Together these used 40 vCPU-minutes."]}}